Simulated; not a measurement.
{"material": "HfO2 with Y on 6.25% of the cation sites and Nb on 6.25% of the cation sites, as a (001) film at -2% biaxial strain", "wanted": "its permittivity, stiffness and piezoelectric constants", "series": ["Fluorite oxides with 2 Y on cation sites and 2 Nb on cation sites, in a cell of 32 formula units, as a (001) film at -2% strain: the host changes", "HfO2 with 2 Y on cation sites and 2 Nb on cation sites, in a cell of 32 formula units, as a (001) film: the strain changes", "HfO2 with 2 X on cation sites and 2 Nb on cation sites, in a cell of 32 formula units, as a (001) film at -2% strain: the element X changes"], "method": "Plane-wave PAW DFT in our DFT code, at 0 K, in a neutral periodic cell of 32 formula units, Hf28Y2Nb2O64, with a smooth cutoff centred at 570 eV (510 in HSE06). Structures were searched with the learned potential PET-MAD, and relaxed on the forces of r²SCAN+rVV10. The cations are in one fixed quasi-random arrangement. The search for the tetragonal phase leans against forms in which Hf and Zr lose their eighth bond, so such a form can lie lower. The film is a bulk cell with no surfaces, whose plane is held at this strain from the same composition's stress-free polar phase (positive is tensile). It can stretch and shear out of that plane. The other phases are clamped to that plane, each in the lowest of the orientations that fit it best. One that wasn't found may last in an orientation that fits less well. Values in r²SCAN, PBEsol and LDA are each relaxed again in that functional, on its own lattice. Gaps are between the last filled and the first empty level on four k-points that include Γ, after a search for lower electronic states, and HSE06's are on the r²SCAN+rVV10 structures. Optical permittivities and Born charges are by perturbation theory, on k-points that our DFT code refines. The ions' harmonic response, the stiffness and the Berry phases are by finite differences on the k-point (¼, ¼, ¼).", "definitions": "Permittivities are relative and at fixed strain, stiffnesses are at fixed field, and piezoelectric constants are the proper ones. All are those of one domain, with no part from moving walls, hopping defects or a change of phase. Axes 1, 2 and 3 are x, y and z, which lie along or near each cell's a, b and c. In the polar phase a is the long axis, and c points along the polarisation as counted from the fluorite structure. The tetragonal phase has a cell like the fluorite's, and its fourfold axis is that of its largest shift, which is usually a. d33f is along the normal of the film, with the plane across it clamped. A mean is a third of the trace. Stiffnesses are the slopes of the stress in the strained state, and C13 is that of σ3. The effective polar frequency is that at which one vibration with all the Born charges' strength would give the ions' part of the permittivity. The shifts are means along axis 3, for a field or a strain along it, and linearity is tested only there. Coordinations are Hoppe's effective ones.", "known_errors": ["Mean errors of r²SCAN+rVV10 against measurements at room temperature, with marks that were set beforehand: monoclinic and polar fluorites' static permittivity, 17% on 4 values (mark 25%); bulk yttria-stabilised zirconia's static permittivity, 21% on 4 values (mark 20%) and 44% on 1 change with doping, which misses; doped tetragonal and cubic films' static permittivity, 41% on 6 values (mark 25%), which misses; yttria-stabilised zirconia's optical permittivity, 9% on 1 value (mark 10%).", "For HfO2 and its alloys alone, the sizes were off by these amounts: static permittivity −31 to +145% (8 values).", "For ZrO2 and its alloys alone, the sizes were off by these amounts: static permittivity −11 to +27% (6 values); optical permittivity +9% (1 value).", "Laboratories differ by up to about half on these permittivities. Stiffnesses, piezoelectric constants, strained films and uncompensated vacancies weren't checked against measurements.", "Against denser k-meshes, in one or two doped cells, the semilocal permittivities, stiffnesses and e33 moved by 0.2% at most, and the shears' e by under 2%, but the one k-point splits tetragonal HfO2's two equal principal values by up to 6%.", "In 16 polar cells VASP, along our DFT code's patterns of shifts, differed on average by 2.9% in the ions' part of ε33, 3.7% in e33 and 0.6% in C33.", "In 3 doped hafnias, the standard deviation between two or three quasi-random arrangements was 0 to 2% in the monoclinic phase's mean static permittivity, 1 to 5% in the polar one's, 18 to 39% in the tetragonal one's and 7 to 43% in e33.", "In 5 doped zirconias, the standard deviation between two or three quasi-random arrangements was 0 to 1% in the monoclinic phase's mean static permittivity, 1 to 10% in the polar one's, 2 to 7% in the tetragonal one's and 3 to 32% in e33."], "doubts": ["Some of these results are doubtful; see the notes after them."], "phases": {"polar orthorhombic (Pca2₁)": {"mean_static_permittivity": {"r²SCAN+rVV10": 20.6, "r²SCAN": 21.2, "PBEsol": 21.8, "LDA": 20.8}, "static_permittivity_normal_to_the_film": {"r²SCAN+rVV10": 21.6, "r²SCAN": 22.2, "PBEsol": 22.5, "LDA": 21.3}, "static_permittivity_11_22_33": {"r²SCAN+rVV10": [18.4, 21.8, 21.6], "r²SCAN": [18.8, 22.4, 22.2], "PBEsol": [19.5, 23.5, 22.5], "LDA": [18.6, 22.5, 21.3]}, "mean_optical_permittivity": {"r²SCAN+rVV10": 4.83, "r²SCAN": 4.8, "PBEsol": 5.25, "LDA": 5.27}, "e33_C_per_m2": {"r²SCAN+rVV10": -0.82, "r²SCAN": -0.65, "PBEsol": -0.75, "LDA": -0.95}, "e31_C_per_m2": {"r²SCAN+rVV10": -0.95, "r²SCAN": -1.1, "PBEsol": -0.92, "LDA": -0.77}, "e32_C_per_m2": {"r²SCAN+rVV10": -1.52, "r²SCAN": -1.48, "PBEsol": -1.45, "LDA": -1.44}, "e15_C_per_m2": {"r²SCAN+rVV10": -0.03, "r²SCAN": -0.06, "PBEsol": -0.02, "LDA": 0.02}, "e24_C_per_m2": {"r²SCAN+rVV10": 0.84, "r²SCAN": 0.84, "PBEsol": 0.88, "LDA": 0.91}, "d33f_pm_per_V": {"r²SCAN+rVV10": -1.96, "r²SCAN": -1.55, "PBEsol": -1.86, "LDA": -2.25}, "C11_C22_C33_GPa": {"r²SCAN+rVV10": [467, 418, 426], "r²SCAN": [453, 418, 428], "PBEsol": [446, 400, 409], "LDA": [478, 419, 427]}, "C23_C13_C12_GPa": {"r²SCAN+rVV10": [154, 146, 203], "r²SCAN": [153, 139, 194], "PBEsol": [150, 144, 196], "LDA": [160, 160, 215]}, "C44_C55_C66_GPa": {"r²SCAN+rVV10": [98, 107, 155], "r²SCAN": [96, 102, 150], "PBEsol": [90, 99, 146], "LDA": [95, 107, 156]}, "gap_eV": {"r²SCAN+rVV10": 3.57, "r²SCAN": 3.56, "PBEsol": 3.14, "LDA": 3.16, "HSE06": 4.69}, "lattice_constants_A": {"r²SCAN+rVV10": [5.135, 4.93, 5.125], "r²SCAN": [5.152, 4.942, 5.138], "PBEsol": [5.131, 4.929, 5.124], "LDA": [5.085, 4.889, 5.083]}, "what_explains_them_in_r²SCAN+rVV10": {"angles_deg": [89.7, 89.9, 90.0], "volume_per_cation_site_A3": 32.43, "density_g_per_cm3": 10.216, "by_element": {"Y": {"coordination": 6.8, "bond_A": 2.235, "bader_charge_e": 2.24, "mean_born_charge_e": 4.03, "shift_against_O_pm_per_MV_per_cm": 0.77, "shift_against_O_pm_per_percent_of_strain": -1.23}, "Hf": {"coordination": 6.8, "bond_A": 2.116, "bader_charge_e": 2.72, "mean_born_charge_e": 5.23, "shift_against_O_pm_per_MV_per_cm": 0.66, "shift_against_O_pm_per_percent_of_strain": -0.74}, "Nb": {"coordination": 6.6, "bond_A": 2.034, "bader_charge_e": 2.88, "mean_born_charge_e": 6.18, "shift_against_O_pm_per_MV_per_cm": 0.66, "shift_against_O_pm_per_percent_of_strain": -0.69}, "O": {"coordination": 3.4, "bond_A": 2.112, "bader_charge_e": -1.35, "mean_born_charge_e": -2.61}}, "mean_stress_in_the_plane_GPa": -10.2, "anions'_mean_polar_shift_A": 0.299, "effective_polar_frequency_per_cm": 324, "ions'_part_of_the_permittivity_33": {"linear": 16.9, "between fields of ±1 MV/cm": 16.9}, "with_the_ions_clamped": {"e33_C_per_m2": 0.67, "C33_GPa": 465}, "ions'_part_of_e33_C_per_m2": {"linear": -1.49, "between strains of ±0.5%": -1.49}}}, "tetragonal (P4₂/nmc)": {"orientation": "It has its fourfold axis along the film's normal.", "mean_static_permittivity": {"r²SCAN+rVV10": 35.6, "r²SCAN": 37.2, "PBEsol": 39.0, "LDA": 32.9}, "static_permittivity_normal_to_the_film": {"r²SCAN+rVV10": 18.5, "r²SCAN": 18.8, "PBEsol": 20.0, "LDA": 19.1}, "static_permittivity's_principal_values": {"r²SCAN+rVV10": [18.3, 33.4, 55.2], "r²SCAN": [18.6, 33.0, 59.9], "PBEsol": [19.6, 34.4, 63.0], "LDA": [19.1, 35.3, 44.4]}, "mean_optical_permittivity": {"r²SCAN+rVV10": 4.75, "r²SCAN": 4.71, "PBEsol": 5.16, "LDA": 5.21}, "gap_eV": {"r²SCAN+rVV10": 3.77, "r²SCAN": 3.76, "PBEsol": 3.33, "LDA": 3.35, "HSE06": 4.9}, "lattice_constants_A": {"r²SCAN+rVV10": [5.135, 4.93, 5.254], "r²SCAN": [5.152, 4.942, 5.281], "PBEsol": [5.131, 4.929, 5.249], "LDA": [5.085, 4.889, 5.178]}, "share_of_Hf_and_Zr_with_eight_bonds_of_those_that_vacancies_allow": {"r²SCAN+rVV10": 0.39, "r²SCAN": 0.32, "PBEsol": 0.39, "LDA": 0.54}, "what_explains_them_in_r²SCAN+rVV10": {"angles_deg": [93.0, 89.1, 90.0], "volume_per_cation_site_A3": 33.21, "density_g_per_cm3": 9.979, "by_element": {"Y": {"coordination": 7.6, "bond_A": 2.294, "bader_charge_e": 2.26, "mean_born_charge_e": 3.98, "shift_against_O_pm_per_MV_per_cm": 0.54}, "Hf": {"coordination": 6.5, "bond_A": 2.117, "bader_charge_e": 2.73, "mean_born_charge_e": 5.24, "shift_against_O_pm_per_MV_per_cm": 0.49}, "Nb": {"coordination": 4.4, "bond_A": 1.912, "bader_charge_e": 2.85, "mean_born_charge_e": 6.07, "shift_against_O_pm_per_MV_per_cm": 1.13}, "O": {"coordination": 3.2, "bond_A": 2.112, "bader_charge_e": -1.35, "mean_born_charge_e": -2.61}}, "mean_stress_in_the_plane_GPa": -5.2, "anions'_mean_tetragonal_shift_along_a_b_c_A": [0.05, 0.03, 0.3], "effective_polar_frequency_per_cm": 228, "ions'_part_of_the_permittivity_33": {"linear": 13.9, "between fields of ±1 MV/cm": 13.9}}}, "monoclinic (P2₁/c)": {"orientation": "It has its long axis (when stress-free) along the film's normal and its twofold axis in the film's plane.", "mean_static_permittivity": {"r²SCAN+rVV10": 17.3, "r²SCAN": 17.7, "PBEsol": 18.2, "LDA": 17.4}, "static_permittivity_normal_to_the_film": {"r²SCAN+rVV10": 14.8, "r²SCAN": 15.1, "PBEsol": 15.4, "LDA": 14.7}, "static_permittivity's_principal_values": {"r²SCAN+rVV10": [14.4, 18.4, 19.2], "r²SCAN": [14.6, 18.9, 19.6], "PBEsol": [15.1, 19.3, 20.3], "LDA": [14.4, 18.3, 19.4]}, "mean_optical_permittivity": {"r²SCAN+rVV10": 4.7, "r²SCAN": 4.66, "PBEsol": 5.09, "LDA": 5.12}, "gap_eV": {"r²SCAN+rVV10": 3.6, "r²SCAN": 3.57, "PBEsol": 3.14, "LDA": 3.16, "HSE06": 4.7}, "lattice_constants_A": {"r²SCAN+rVV10": [5.135, 4.93, 5.34], "r²SCAN": [5.152, 4.942, 5.373], "PBEsol": [5.131, 4.929, 5.357], "LDA": [5.085, 4.889, 5.301]}, "what_explains_them_in_r²SCAN+rVV10": {"angles_deg": [98.0, 90.0, 90.0], "volume_per_cation_site_A3": 33.47, "density_g_per_cm3": 9.901, "by_element": {"Y": {"coordination": 6.7, "bond_A": 2.223, "bader_charge_e": 2.23, "mean_born_charge_e": 3.98, "shift_against_O_pm_per_MV_per_cm": 0.37}, "Hf": {"coordination": 6.6, "bond_A": 2.108, "bader_charge_e": 2.71, "mean_born_charge_e": 5.17, "shift_against_O_pm_per_MV_per_cm": 0.4}, "Nb": {"coordination": 6.3, "bond_A": 2.025, "bader_charge_e": 2.88, "mean_born_charge_e": 6.19, "shift_against_O_pm_per_MV_per_cm": 0.42}, "O": {"coordination": 3.4, "bond_A": 2.107, "bader_charge_e": -1.35, "mean_born_charge_e": -2.58}}, "mean_stress_in_the_plane_GPa": -9.8, "effective_polar_frequency_per_cm": 359, "ions'_part_of_the_permittivity_33": {"linear": 10.3, "between fields of ±1 MV/cm": 10.3}}}}, "changes": {"from": "HfO2 with Y on 6.25% of the cation sites and Nb on 6.25% of the cation sites, as a (001) film at 0% biaxial strain", "the polar phase's static permittivity normal to the film": {"r²SCAN+rVV10": -1.0, "r²SCAN": -1.3, "PBEsol": -1.0, "LDA": -0.7, "methods_agree_on_the_sign": "yes"}, "the polar phase's e33, in C/m²": {"r²SCAN+rVV10": 0.63, "r²SCAN": 0.69, "PBEsol": 0.63, "LDA": 0.56, "methods_agree_on_the_sign": "yes"}, "the polar phase's d33 with its plane clamped, in pm/V": {"r²SCAN+rVV10": 1.76, "r²SCAN": 1.87, "PBEsol": 1.81, "LDA": 1.65, "methods_agree_on_the_sign": "yes"}, "the monoclinic phase's static permittivity normal to the film, with its long axis (when stress-free) along the film's normal and its twofold axis in the film's plane": {"r²SCAN+rVV10": -0.4, "r²SCAN": -0.5, "PBEsol": -0.5, "LDA": -0.3, "methods_agree_on_the_sign": "yes"}}, "r²SCAN+rVV10_structure_of_the_polar_phase": {"cell_A": [[10.271, 0.0, 0.0], [0.0, 9.859, 0.0], [0.02, 0.054, 10.249]], "fractional_positions": {"Y": "0.9870 0.9923 0.9975; 0.4861 0.4948 0.4986", "Hf": "0.9827 0.9907 0.4999; 0.0166 0.7588 0.7479; 0.0160 0.7598 0.2507; 0.9844 0.4898 0.0000; 0.9829 0.4911 0.5001; 0.0175 0.2596 0.7478; 0.0184 0.2603 0.2511; 0.7659 0.9894 0.7508; 0.7675 0.9888 0.2497; 0.7353 0.7609 0.0029; 0.7326 0.7616 0.5024; 0.7666 0.4907 0.2479; 0.7312 0.2576 0.0025; 0.7347 0.2582 0.4989; 0.4829 0.9898 0.9985; 0.4841 0.9909 0.5019; 0.5146 0.7597 0.7487; 0.5169 0.7615 0.2490; 0.4829 0.4912 0.0006; 0.5157 0.2595 0.7503; 0.2655 0.9893 0.7495; 0.2641 0.9897 0.2474; 0.2328 0.7571 0.9980; 0.2321 0.7600 0.4990; 0.2670 0.4884 0.7502; 0.2665 0.4909 0.2497; 0.2324 0.2596 0.0018; 0.2339 0.2600 0.5007", "Nb": "0.7668 0.4891 0.7525; 0.5163 0.2590 0.2520", "O": "0.8663 0.8442 0.8696; 0.8787 0.8530 0.6242; 0.8702 0.8526 0.3762; 0.8731 0.8451 0.1302; 0.9325 0.5796 0.8088; 0.8107 0.5849 0.5742; 0.9333 0.5871 0.3175; 0.8125 0.5836 0.0635; 0.8637 0.3539 0.8718; 0.8805 0.3534 0.6254; 0.8679 0.3543 0.3752; 0.8808 0.3530 0.1243; 0.9308 0.0894 0.8031; 0.8117 0.0865 0.5633; 0.9324 0.0899 0.3191; 0.8074 0.0904 0.0734; 0.6193 0.8895 0.8753; 0.6292 0.9055 0.6259; 0.6196 0.8985 0.3754; 0.6289 0.8989 0.1245; 0.6885 0.6511 0.8118; 0.5665 0.6761 0.5726; 0.6822 0.6582 0.3232; 0.5665 0.6621 0.0663; 0.6218 0.4006 0.8733; 0.6414 0.3935 0.6320; 0.6194 0.3874 0.3655; 0.6279 0.3946 0.1254; 0.6798 0.1576 0.8255; 0.5622 0.1671 0.5647; 0.6795 0.1623 0.3127; 0.5582 0.1650 0.0739; 0.3692 0.8521 0.8747; 0.3801 0.8542 0.6256; 0.3696 0.8575 0.3741; 0.3824 0.8515 0.1230; 0.4359 0.5874 0.8183; 0.3076 0.5927 0.5750; 0.4315 0.5901 0.3035; 0.3129 0.5830 0.0627; 0.3719 0.3517 0.8776; 0.3750 0.3461 0.6294; 0.3710 0.3447 0.3681; 0.3834 0.3487 0.1280; 0.4348 0.0861 0.8152; 0.3138 0.0852 0.5630; 0.4391 0.0937 0.3099; 0.3129 0.0842 0.0637; 0.1245 0.8897 0.8677; 0.1293 0.8968 0.6232; 0.1177 0.8988 0.3740; 0.1365 0.8885 0.1288; 0.1798 0.6551 0.8195; 0.0592 0.6655 0.5634; 0.1839 0.6614 0.3190; 0.0604 0.6629 0.0650; 0.1177 0.3937 0.8759; 0.1289 0.3991 0.6251; 0.1206 0.3976 0.3767; 0.1310 0.4034 0.1256; 0.1828 0.1593 0.8213; 0.0649 0.1637 0.5666; 0.1860 0.1608 0.3188; 0.0689 0.1716 0.0769"}}, "notes_on_the_results": {"doubts": ["In every method the tetragonal cell has distorted with the cell's own period, and only 32 to 54% of the Hf and Zr that could have eight bonds keep them. That can halve its permittivity."]}, "run_times": ["one phase's search with PET-MAD, and its r²SCAN+rVV10 relaxations in our DFT code, 6 runs (96 atoms): 163 to 267 s each on 8 vCPUs (AMD EPYC).", "one phase's r²SCAN+rVV10 relaxations in our DFT code as a clamped film, with starts and steps from PET-MAD, 3 runs (96 atoms): 147 to 446 s each on 8 vCPUs (Intel Xeon).", "r²SCAN+rVV10 relaxations and responses to fields and strains, for 3 phases, in our DFT code (96 atoms): 7,688 s on 16 vCPUs (Intel Xeon).", "the phases relaxed again in r²SCAN, in our DFT code, with steps from PET-MAD (96 atoms): 380 s on 8 vCPUs (AMD EPYC).", "r²SCAN relaxations and responses to fields and strains, for 3 phases, in our DFT code (96 atoms): 4,129 s on 16 vCPUs (Intel Xeon).", "the phases relaxed again in PBEsol, in our DFT code, with steps from PET-MAD (96 atoms): 228 s on 8 vCPUs (Intel Xeon).", "PBEsol relaxations and responses to fields and strains, for 3 phases, in our DFT code (96 atoms): 2,263 s on 16 vCPUs (Intel Xeon).", "the phases relaxed again in LDA, in our DFT code, with steps from PET-MAD (96 atoms): 301 s on 8 vCPUs (AMD EPYC).", "LDA relaxations and responses to fields and strains, for 3 phases, in our DFT code (96 atoms): 3,264 s on 16 vCPUs (Intel Xeon).", "HSE06 single points in our DFT code, with a search for lower electronic states (96 atoms): 1,940 s on 16 vCPUs (Intel Xeon 6975P-C)."]}